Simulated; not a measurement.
{"formula": "Ca2HfRh4As3", "space_group": "P-4m2", "property": "Bader charges", "method": {"name": "r²SCAN, with Bader's analysis of the density", "program": "our DFT code", "known_error": "In our tests on over 100 crystals, our DFT code's and VASP's mean charges of an element differed by 0.01 e in the median, and by about 0.3 e at most, in perchlorates, where our DFT code's match a calculation with all the electrons."}, "notes": ["Sites are numbered by element in the order of the structure's list, and are given only where an element's atoms differ by 0.05 e or more.", "A Bader charge is not an oxidation state: in a salt it's usually smaller, and in an alloy it also counts how the atoms share the space.", "Our own script averages the atoms' charges, and gives any maximum of the density on a bond between two like atoms of a non-metal or metalloid to those atoms.", "Electrons between the atoms, as in an electride, count as an atom's unless the density has a maximum there.", "The values leave out spin–orbit coupling."], "structure": {"cell": {"a": 4.073, "c": 11.003}, "sites": [["Ca", "2g", 0, 0.5, 0.268], ["Hf", "1a", 0, 0, 0], ["Rh", "1c", 0.5, 0.5, 0.5], ["Rh", "1d", 0, 0, 0.5], ["Rh", "2g", 0, 0.5, 0.8526], ["As", "1b", 0.5, 0.5, 0], ["As", "2g", 0, 0.5, 0.6313]], "relaxed_in": "r²SCAN", "starting_structure": "a calculated one from the Alexandria database"}, "values": {"mean_charges_e": {"Ca": 1.4, "Hf": 1.57, "Rh": -0.71, "As": -0.51}, "charges_of_unlike_sites_e": {"Rh1": -0.34, "Rh2": -0.35, "Rh3": -1.08, "As1": -0.75, "As2": -0.39}, "mean_basin_volumes_Å3": {"Ca": 13.2, "Hf": 14.8, "Rh": 20.6, "As": 19.7}}, "ground_state": {"method": "r²SCAN", "program": "our DFT code", "energy_above_hull_meV_per_atom": 79, "magnetic_order": "none"}, "run_times": {"this_property": ["Our DFT code, r²SCAN single point with Bader charges (10 atoms, 486 k-points): 53 s on 4 vCPUs (AMD EPYC)."]}}